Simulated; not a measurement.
{"formula": "KScVCl6", "space_group": "P-31c", "property": "band gap", "method": {"name": "HSE06, without phonons or spin–orbit coupling", "program": "dft", "known_error": "In our tests on 44 magnetic insulators of 3d metals, HSE06 missed the measured gap, mostly an edge of absorption, by 0.7 eV on average, and was usually too wide."}, "notes": ["The least direct gap is taken within one spin.", "HSE06's band edges were sought on its k-mesh, at points where the ground state's bands lie at or near their edges, and where its own levels pointed to a narrower gap. So a place that symmetry doesn't fix is usually taken from those bands, and is only rough.", "Excitations within a partly filled d shell can absorb light far below this gap.", "Coordinates of k are in the reciprocal axes of the conventional cell.", "The remaining notes are on the crystal's structure and ground state.", "r²SCAN+U+rVV10 can choose the wrong magnetic order, or give one to a crystal that really has none."], "caution": "The crystal's structure or ground state is in some doubt; see the notes after the results.", "values": {"band_gap_eV": 3.33, "gap_type": "between opposite spins", "valence_top_at": "M", "conduction_bottom_at": "near k = (0.29, 0.29, 0.44)", "least_direct_gap_eV": 3.41, "least_direct_gap_at": "Γ", "sizes_of_the_largest_moments_within_atomic_spheres_μB": {"V": 2.5}}, "structure": {"cell": {"a": 6.425, "c": 13.624}, "sites": [["K", "2b", 0, 0, 0], ["Sc", "2c", "1/3", "2/3", 0.25], ["V", "2d", "2/3", "1/3", 0.25], ["Cl", "12i", -0.0003, 0.3653, 0.6455]], "relaxed_in": "r²SCAN+U+rVV10 (U = 1 eV on V)", "starting_structure": "a calculated one from the Alexandria database"}, "ground_state": {"method": "r²SCAN+U+rVV10", "program": "dft", "energy_above_hull_meV_per_atom": 6, "band_gap_eV": 2.25, "magnetic_order": "ferromagnetic", "kind_of_order_is_decided_in_this_method": false}, "notes_on_the_results": {"notes": ["The valence top is in the majority spin, and the conduction bottom in the other.", "The remaining notes are on the crystal's structure and ground state.", "The magnetic order is undecided, since the lowest states are too close to rank with confidence."]}, "run_times": {"this_property": ["HSE06 single point with band energies (18 atoms, 32 k-points, bands at 1 k-point, spin-polarised): 63 s on 16 vCPUs (Intel Xeon)."]}}